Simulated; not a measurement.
{"series": "A molecule breaks one of a surface atom's bonds (the etchant: X₂; the proton's relay: none; the surface: Si(100)-(2×1), with one X on each dimer atom; the site: 1; the bond: to *Si (a back bond); the atom's end groups: X₂; the atom's bonds to the solid: 2; the earlier steps: 1 × X₂; the reacting element: Ge)", "what_changes": "the halogen X", "about": "These values are gathered from the members' own records, and the series may have further members that aren't given here. A pair of members is compared in the methods that have both. The methods disagree on it if two put it in opposite orders, each by more than any stated margin, and it's otherwise too close to tell if one is within that margin. Signs are counted likewise. A percentage is null where the mean size is within the margin. Agreement between methods doesn't show that they're right.", "quantities": [{"quantity": "the reaction energy, in eV", "methods_and_checks": [{"for": ["F"], "about": "Plane-wave PAW DFT on slabs in the DFT code, with no zero-point terms. A learned potential proposed the structures, r²SCAN+rVV10 converged them, and any other method is a single point on those. Where 17 saddles from the same search were set against experiments, mostly for small molecules on silicon and metals, r²SCAN+rVV10's energy from the gas was off by 0.38 eV on average (70% of their mean size), and too low in 16. Against seven measured activation energies of eliminations from silanes, halodisilanes and germanes in the gas, r²SCAN+rVV10 with zero-point terms was off by 0.18 eV on average (8%), and missed our mark on the changes between like reactions (0.28 eV off, or about 100% of their mean size). On those molecules ωB97M-V (7%) and CCSD(T) (5%) met our marks. The highest step of one atom's removal didn't predict the measured activation energies of eight whole etches of Si and SiO₂, and missed our mark. Three of those, all by halogens or their atoms, had a stage for which no path to a stable product was found, and the other five were off by 0.8 eV on average (about 80%). RPBE has no dispersion term, so can put a state that dispersion binds, as it does a large adsorbed molecule, far too high. The methods' agreement is therefore also counted without it."}, {"for": ["Cl"], "about": "Plane-wave PAW DFT on slabs in the DFT code, with no zero-point terms. A learned potential proposed the structures, r²SCAN+rVV10 converged them, and any other method is a single point on those. Where 17 saddles from the same search were set against experiments, mostly for small molecules on silicon and metals, r²SCAN+rVV10's energy from the gas was off by 0.38 eV on average (70% of their mean size), and too low in 16. Against seven measured activation energies of eliminations from silanes, halodisilanes and germanes in the gas, r²SCAN+rVV10 with zero-point terms was off by 0.18 eV on average (8%), and missed our mark on the changes between like reactions (0.28 eV off, or about 100% of their mean size). On those molecules ωB97M-V (7%) and CCSD(T) (5%) met our marks. The highest step of one atom's removal didn't predict the measured activation energies of eight whole etches of Si and SiO₂, and missed our mark. Three of those, all by halogens or their atoms, had a stage for which no path to a stable product was found, and the other five were off by 0.8 eV on average (about 80%). RPBE has no dispersion term, so can put a state that dispersion binds, as it does a large adsorbed molecule, far too high. The methods' agreement is therefore also counted without it. A value “on a cluster” is a hybrid's on the slab, corrected to the named method on a cluster that is cut from it, and so isn't independent of that hybrid's."}], "members": [{"member": "F", "note": "Its own record lists a doubt. A search for the etchant's first reaction there has a record of its own. It's to the lowest product found.", "r²SCAN+rVV10": -6.89, "HSE06-D3(BJ)": -6.56, "rev-vdW-DF2": -6.46, "RPBE": -5.81, "ωB97M-V": -6.95}, {"member": "Cl", "note": "Its own record lists a doubt. Its layer is crowded, and the value includes that strain or its relief.", "r²SCAN+rVV10": -2.39, "CCSD(T) on a cluster": -2.24, "HSE06-D3(BJ)": -2.25, "rev-vdW-DF2": -2.12, "RPBE": -1.13, "ωB97M-V on a cluster": -2.37}], "agreement": {"margin": 0.03, "all methods but RPBE and CCSD(T) on a cluster and ωB97M-V on a cluster": {"on_each_member's_sign": {"agree": 2, "disagree": 0}, "on_each_pair's_order": {"agree": 1, "disagree": 0}}, "all methods": {"on_each_member's_sign": {"agree": 2, "disagree": 0}, "on_each_pair's_order": {"agree": 1, "disagree": 0}}, "HSE06-D3(BJ) against r²SCAN+rVV10": {"on_each_member's_sign": {"agree": 2, "disagree": 0}, "on_each_pair's_order": {"agree": 1, "disagree": 0}, "mean_difference": 0.235, "mean_absolute_difference_as_percent_of_the_mean_size": 5.1, "mean_absolute_difference_in_changes_between_members_as_percent_of_their_mean_size": 4.2}, "rev-vdW-DF2 against r²SCAN+rVV10": {"on_each_member's_sign": {"agree": 2, "disagree": 0}, "on_each_pair's_order": {"agree": 1, "disagree": 0}, "mean_difference": 0.35, "mean_absolute_difference_as_percent_of_the_mean_size": 7.5, "mean_absolute_difference_in_changes_between_members_as_percent_of_their_mean_size": 3.6}, "RPBE against r²SCAN+rVV10": {"on_each_member's_sign": {"agree": 2, "disagree": 0}, "on_each_pair's_order": {"agree": 1, "disagree": 0}, "mean_difference": 1.17, "mean_absolute_difference_as_percent_of_the_mean_size": 25.2, "mean_absolute_difference_in_changes_between_members_as_percent_of_their_mean_size": 4.0}}}]}